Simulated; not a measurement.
{"formula": "CsSrCrO4", "space_group": "P2_1/m", "property": "band gap", "method": {"name": "HSE06, without phonons or spin–orbit coupling", "program": "dft", "known_error": "In our tests on 44 magnetic insulators of 3d metals, HSE06 missed the measured gap, mostly an edge of absorption, by 0.7 eV on average, and was usually too wide."}, "notes": ["The least direct gap is taken within one spin.", "HSE06 can hold up moments and open a false gap in a compound that is really a metal, as many with one d electron or a mixed valence are.", "Coordinates of k are in the reciprocal axes of the conventional cell.", "The remaining notes are on the crystal's structure and ground state.", "r²SCAN+U can choose the wrong magnetic order, or give one to a crystal that really has none."], "caution": "The crystal's structure or ground state is in some doubt; see the notes after the results.", "values": {"band_gap_eV": 2.25, "gap_type": "indirect", "valence_top_at": "zone-boundary point k = (0, 0, 0.5)", "conduction_bottom_at": "Γ", "least_direct_gap_eV": 2.29, "least_direct_gap_at": "zone-boundary point k = (0, 0, 0.5)", "sizes_of_the_largest_moments_within_atomic_spheres_μB": {"Cr": 0.77}}, "structure": {"cell": {"a": 6.073, "b": 5.907, "c": 7.981, "beta": 106.82}, "sites": [["Cs", "2e", 0.2057, 0.25, 0.4319], ["Sr", "2e", 0.2735, 0.25, 0.9514], ["Cr", "2e", 0.729, 0.25, 0.8327], ["O", "2e", 0.9066, 0.25, 0.7032], ["O", "2e", 0.9069, 0.25, 0.0405], ["O", "4f", 0.4519, 0.5239, 0.1925]], "relaxed_in": "r²SCAN+U (U = 1 eV on Cr)", "starting_structure": "a calculated one from the Alexandria database"}, "ground_state": {"method": "r²SCAN+U", "program": "dft", "energy_above_hull_meV_per_atom": 54, "band_gap_eV": 0.51, "magnetic_order": "ferromagnetic", "kind_of_order_is_decided_in_this_method": false}, "notes_on_the_results": {"notes": ["Both edges belong to the majority spin.", "The remaining notes are on the crystal's structure and ground state.", "The magnetic order is undecided, since the lowest states are too close to rank with confidence."]}, "run_times": {"this_property": ["HSE06 single point with band energies (14 atoms, 24 k-points, bands at 4 k-points, spin-polarised): 61 s on 16 vCPUs (Intel Xeon)."]}}